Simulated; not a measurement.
{"formula": "MgGeO3", "space_group": "C2/c", "property": "large polarons", "method": {"name": "r²SCAN, by Fröhlich's model and Feynman's solution of it, from the band masses, the Born charges and the vibrations at Γ", "program": "dft", "known_error": "In our tests on six simple semiconductors and halides, the electrons' coupling lay within 20% of the value that follows from measurements in five (listed by Devreese, arXiv:cond-mat/0004497) and was half of it in CuCl (whose measured phonon we took from memory), and holes, edges of d or f bands and compounds of Pb, Bi or Po weren't tested."}, "notes": ["Masses are in electron masses, at the polar phonons' energy from each band edge, and α is the Fröhlich coupling. The model leaves out short-range forces, which can trap a carrier whatever its α.", "Here k is in the reciprocal vectors of the cell that is given.", "The remaining notes are on the crystal's structure and ground state.", "The gap in r²SCAN is typically 20 to 30% too narrow, by our tests."], "structure": {"cell": {"a": 9.603, "b": 8.932, "c": 5.162, "beta": 100.84}, "sites": [["Mg", "4e", 0, 0.0925, 0.25], ["Mg", "4e", 0, 0.7304, 0.25], ["Ge", "8f", 0.1997, 0.4052, 0.29], ["O", "8f", 0.116, 0.0904, 0.6309], ["O", "8f", 0.1172, 0.2566, 0.1182], ["O", "8f", 0.1389, 0.4302, 0.5982]], "relaxed_in": "r²SCAN", "starting_structure": "a measured one from the Crystallography Open Database"}, "values": {"electron_frohlich_coupling": 1.6, "electron_polaron_binding_meV": 125, "electron_polaron_mass_m_e": 0.53, "hole_frohlich_coupling": 4.22, "hole_polaron_binding_meV": 347, "hole_polaron_mass_m_e": null, "mean_longitudinal_polar_phonon_meV": 77}, "ground_state": {"method": "r²SCAN", "program": "dft", "energy_above_hull_meV_per_atom": 0, "magnetic_order": "none"}, "notes_on_the_results": {"notes": ["ε∞ is 3.17 and ε₀ is 8.05, and 1/ε∞ − 1/ε₀, as a mean over directions, is 0.191. The longitudinal polar modes that screen most lie between 43 and 111 meV.", "Electrons, at Γ: the conductivity mass is 0.39, and α uses ⟨√m⟩² = 0.38. Summed over the polar modes, α is 1.60, and with a mean phonon of 77 meV the length √(ħ/2mω) is 11.4 Å. The polaron is bound by 125 meV, and its mass is 0.53.", "Holes, at the zone-boundary point k = (1, 0, 0): the conductivity mass is 2.3, and α uses ⟨√m⟩² = 2.7. Summed over the polar modes, α is 4.22, and with a mean phonon of 77 meV the length √(ħ/2mω) is 4.2 Å. The polaron is bound by 347 meV, and its mass is 8.7. With the band's anisotropy, the coupling adds to the polaron's mass, to first order, as α = 5.61 would in a round band. By direction and band, the masses run from about 1.0 to 7.4 or more, so one mass stands for them only roughly. The polaron's mass counts as no value, since at so strong a coupling it rises steeply with any error in α, and the carrier may trap itself.", "Each band within 0.12 eV of an edge is calculated out to 0.4 Å⁻¹ from it, and interpolated smoothly between the calculated directions. The conductivity mass is from the carriers' mean squared speed in those bands, by Boltzmann's weights. Their kT is set to two fifths of the phonons' energy, so that a parabolic band's current would be carried at that energy.", "For the coupling and the range of masses, a band is taken as a parabola in each direction, which understates α and the polaron's mass where it flattens further out. Where it doesn't reach the phonons' energy, the parabola is fitted where it comes nearest to that, and is rough. In the coupling, a split-off band counts by its Boltzmann factor at 300 K, or is left out if it's over 0.04 eV away and flat in some direction. A polaron's mass is the conductivity mass times the factor that Feynman's whole solution gives for the ellipsoid that best fits its band."]}, "run_times": {"this_property": ["r²SCAN DFPT Γ-point phonons, permittivity and Born charges with their ground state (20 atoms, 48 k-points, 96-point k-mesh for the field's response in a reduced basis): 7.3 min on 16 vCPUs (Intel Xeon).", "r²SCAN single point with band energies, 2 runs (20 atoms, 48 k-points, bands at 105 k-points): 6 to 16 s each on 16 vCPUs (AMD EPYC).", "r²SCAN single point with band energies (20 atoms, 48 k-points, bands at 169 k-points): 83 s on 4 vCPUs (Intel Xeon).", "Together these used 2.1 vCPU-hours."]}}